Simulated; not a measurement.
{"formula": "Ca5BC4Cl3", "space_group": "Cmcm", "property": "effective masses", "method": {"name": "r²SCAN without spin–orbit coupling or phonons, as the bare bands' conductivity masses, averaged over each edge's carriers at 300 K", "program": "The DFT code and BoltzTraP2 26.3.1", "known_error": "In our tests against HSE06 with spin–orbit coupling, r²SCAN's mean masses were 8% off for the electrons of 12 semiconductors and 13% off for the holes of nine, which were mostly too light."}, "notes": ["A carrier's mass is the harmonic mean over directions.", "The distance to the next band is the least at one k-point, among the states within 0.1 eV of the edge.", "Values are capped at 50 mₑ. A heavier mass is only rough, and the interpolation's noise can make it far too light.", "Coordinates of k are in the reciprocal axes of the conventional cell."], "values": {"electron_mass_mₑ": 0.83, "electron_masses_by_direction_mₑ": {"along c": 0.42, "along a": 0.88, "along b": 11}, "electron_density_of_states_mass_mₑ": 2.1, "effective_density_of_conduction_states_at_300_K_per_cm3": 7.7e+19, "conduction_bottom_at": "zone-boundary point k = (0.5, 0.5, 0)", "distance_to_the_next_conduction_band_eV": 0.34, "hole_mass_mₑ": 2.4, "hole_masses_by_direction_mₑ": {"along a": 0.82, "along c": "over 50", "along b": "over 50"}, "hole_density_of_states_mass_mₑ": 6.3, "effective_density_of_valence_states_at_300_K_per_cm3": 4e+20, "valence_top_at": "Γ", "distance_to_the_next_valence_band_eV": 0.0}, "structure": {"cell": {"a": 3.855, "b": 13.923, "c": 18.658}, "sites": [["Ca", "4c", 0, 0.1575, 0.25], ["Ca", "8f", 0, 0.0532, 0.6406], ["Ca", "8f", 0, 0.3602, 0.5639], ["B", "4c", 0, 0.5358, 0.25], ["C", "8f", 0, 0.0409, 0.0135], ["C", "8f", 0, 0.448, 0.6736], ["Cl", "4c", 0, 0.8085, 0.25], ["Cl", "8f", 0, 0.2886, 0.0855]], "relaxed_in": "r²SCAN", "starting_structure": "a calculated one from the Materials Project"}, "ground_state": {"method": "r²SCAN", "program": "dft", "energy_above_hull_meV_per_atom": 22, "magnetic_order": "none"}, "notes_on_the_results": {"notes": ["Holes, whose edge lies at Γ: 0.82 mₑ along a, 55 along c and 500 along b, with a harmonic mean of 2.42. Their density-of-states mass, with all bands and valleys, is 6.34 mₑ. At the edge's own wavevector, the next band lies 0.03 eV lower. Among the states within 0.1 eV of the edge, that vertical distance falls to zero.", "The remaining notes are on the crystal's structure and ground state.", "At its size, the gap in r²SCAN is typically 20 to 40% too narrow, by our tests, and can be under half the real one."]}, "run_times": {"this_property": ["r²SCAN single point with band energies, 6 runs (26 atoms, 54 k-points): from 28 s (bands at 48 k-points) to 55 s (bands at 320 k-points) on 16 vCPUs (Intel Xeon), summing to 3.8 min.", "r²SCAN single point with band energies (26 atoms, 54 k-points, bands at 1 k-point): 35 s on 4 vCPUs (Intel Xeon).", "BoltzTraP2, band interpolation and Boltzmann transport (26 atoms, 4 bands, 641 irreducible k-points): 28 s on 4 vCPUs (AMD EPYC).", "Together these used 65 vCPU-minutes."]}}